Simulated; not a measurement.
{"formula": "VCo6Al5", "space_group": "Cmmm", "property": "orbital make-up of the electronic states", "method": {"name": "r²SCAN, with Löwdin's projections of the states", "program": "our DFT code", "known_error": "In our tests on 61 crystals, our DFT code and VASP agreed within 0.05 eV on a centre and 1 point on a share nine times in ten, but another choice of orbitals often changes a share by 10 to 60% of itself, and typically moves a centre by 0.1 eV, or by 0.3 for an early metal's d and 0.7 for a metal's p."}, "notes": ["Our DFT code projects the states on free atoms' orbitals, made orthogonal by Löwdin's method, and our own script averages over energy, so counts and shares are approximate.", "A shell's centre is the mean energy of the middle 80% of its filled states, over all its element's atoms, and its marks are the means around their 10% and 90% points. Its count includes its share of the bonds, so a formally empty shell has one too.", "Energies are from the Fermi level, and states are counted down to −12 eV, or −17 for V 3d and Al 3p. A shell may have gaps between its marks, so its centre is a mean and needn't be a level. Weight in a distant band can pull a mark far out, and the centre too.", "Densities of states are of both spins, and are converged to about 5%, except beside narrow peaks and in dips. Those at the Fermi level are averaged over about 0.1 eV, so beside a steep edge they take in its tail.", "The rest of the states lies in shells that aren't named, such as most elements' outer s, or in no orbital, as between the atoms. Most metals' empty p shells aren't projected on, so their neighbours' counts and shares take in part of that weight.", "The remaining notes are on the crystal's structure and ground state.", "r²SCAN puts the magnetic metals Cr, Fe and Co too low in energy beside many of their compounds, so one that has been made can seem unstable, most of all where that element is among its competing phases.", "r²SCAN can give a metal moments that are too large, or that the real one lacks, and can choose the wrong order."], "values": {"filled_shells": {"V 3d": {"electrons_per_atom": 3.9, "centre_eV": -2.77, "lower_mark_eV": -4.8, "upper_mark_eV": -0.9}, "Co 3d": {"electrons_per_atom": 8.0, "centre_eV": -2.25, "lower_mark_eV": -4.1, "upper_mark_eV": -1.1}, "Al 3p": {"electrons_per_atom": 2.4, "centre_eV": -4.31, "lower_mark_eV": -8.1, "upper_mark_eV": -1.5}}, "states_at_the_fermi_level_per_eV_per_atom": 0.35, "mean_states_per_eV_per_atom_in_ranges_from_the_fermi_level": {"−1.5 to 0 eV": 0.83, "−0.3 to 0 eV": 0.33, "0 to 0.3 eV": 0.33, "0 to 1.5 eV": 0.7}, "shares_at_the_fermi_level_percent": {"Co 3d": 53, "V 3d": 18, "Al 3p": 17, "the rest": 12}, "states_at_the_fermi_level_per_eV_per_atom_of_its_element": {"V 3d": 0.76, "Co 3d": 0.37, "Al 3p": 0.14}}, "structure": {"cell": {"a": 4.061, "b": 12.197, "c": 5.583}, "sites": [["V", "2a", 0, 0, 0], ["Co", "4l", 0, 0.5, 0.2442], ["Co", "8n", 0, 0.1641, 0.248], ["Al", "2d", 0, 0, 0.5], ["Al", "4i", 0, 0.3317, 0], ["Al", "4j", 0, 0.3328, 0.5]], "relaxed_in": "r²SCAN", "starting_structure": "a calculated one from the Alexandria database"}, "ground_state": {"method": "r²SCAN", "program": "our DFT code", "energy_above_hull_meV_per_atom": 13, "magnetic_order": "antiferromagnetic"}, "notes_on_the_results": {"notes": ["Within 1.5 eV of the Fermi level the density of states, per eV and atom and averaged over about 0.1 eV, is highest (2.12) at the lower end of that range. Within 1.5 eV of the Fermi level it is lowest (0.28) at −0.40 eV."]}, "run_times": {"this_property": ["Our DFT code, r²SCAN single point with density of states (12 atoms, 567 k-points, 3,468-point k-mesh for the density of states, spin-polarised): 2.6 min on 16 vCPUs (AMD EPYC)."]}}